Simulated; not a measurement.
{"property": "capture of carriers at a defect's level", "host": "monoclinic HfO₂", "formula": "HfO2", "space_group": "P2_1/c", "defect": "Y on a site of Hf next to Zr on a site of Hf", "symbol": "Y_Hf–Zr_Hf", "level": "(+1/0)", "method": "Every value is calculated by DFT, and not measured, in our plane-wave PAW DFT code. Each is under its method's name: the screened hybrid HSE06; DD-r²SCAN, which is r²SCAN with a share of 1/ε∞ = 0.22 of unscreened exact exchange; the middle-range hybrid HISS; or plain r²SCAN, whose gap is too narrow. The cell has 144 sites, on r²SCAN's lattice, with one mean-value k-point and smooth cutoffs centred on 510 eV (HSE06 and HISS) and 540 eV (DD-r²SCAN and r²SCAN). Each charge's start came from a search of many sites, shapes and spins in r²SCAN and HSE06, on an earlier build. HSE06 relaxed those starts. To find two states that a downhill path joins, one charge's structure is then given the other charge and relaxed. Each method relaxed both states at those spins, and followed each along the line through the minima, with closed shells kept unpolarised. Lower electronic states were searched for at both minima's structures, and not at the other points. The points take a looser SCF tolerance than the default, which moved a test's energy by under 0.2 meV. Where the carrier leaves its orbital on the defect, the difference of the two curves is extended as a straight line. Levels have Kumagai and Oba's correction (Phys. Rev. B 89, 195205), and count from that method's own band edges. The ions beyond the cell are added, as a second vibration that a point charge displaces, to the relaxation energies, Huang–Rhys factors, light, barriers and cross-sections. Cross-sections follow Alkauskas, Yan and Van de Walle (Phys. Rev. B 90, 075202), on each method's anharmonic curves. All take HSE06's electron–phonon coupling with the bands within 26 meV of the edge, uncorrected for the cell's charge, and a point charge's Sommerfeld factor at HSE06's harmonic mean mass. That analysis is by our own code. There is no spin–orbit coupling, dispersion term, vibrational entropy or narrowing of the gap by vibrations.", "lab_check": {"result": "This kind missed most of the marks that were set before it was compared with measurements. Only its levels passed. The figures are HSE06's, mostly for Si, Ge and GaN, and no gate oxide or silicon nitride was checked.", "levels": "Passed in HSE06 and DD-r²SCAN, and missed in the other two. 55 of 57 were found, and missed by 0.13 eV on average (10% of the gap), and by up to 0.67. DD-r²SCAN's missed by 0.13, HISS's by 0.18 and r²SCAN's by 0.28. Differences within a host missed by 0.14 eV, which is 90% of their mean size, though those over 0.2 eV had the right sign in 93% of pairs. The only three in oxides (Ga₂O₃ and ZnO) were all about 0.4 eV too shallow (34 to 71% of their depth). HSE06's gaps of GaN and AlN are 8% too narrow, and the other hybrids' 5 to 16% too wide. Oxides' gaps may be further off.", "relaxation_energies": "Missed. 20 were too large by 0.17 eV on average (53% of the measured mean), as an offset and not a factor, and the other hybrids' were larger still. In GaN about 0.07 eV of that comes from how the measured ones are defined. Changes within a host were good to 28%, and those over 0.1 eV had the right sign in 96% of pairs. Ten phonon energies were 37% too low, largely as they leave out the ions beyond the cell.", "light": "Missed. All 16 energies were too low, by 0.45 eV on average (17%; DD-r²SCAN's missed by 12% and HISS's by 11%) and by up to 1.3 in ZnO, though changes over 0.2 eV within a host all had the right sign. Ten widths in GaN were within 11% on average, but their order was unreliable.", "cross_sections": "Missed badly. 30 of 44 got a value. The 16 that release under three times their relaxation energy were off by a median factor of 10, and by up to 10⁵. The other 14 were off by a median factor of about 6,000, and by up to 10¹⁰ or more, nearly all too low, as were all 7 at attractive centres.", "barriers": "Missed. The cross-sections' own had a value for only 11, which missed by 0.02 eV on average, or as much as their size. Of the 16 classical barriers on the curves, 8 were under 0.1 eV, and the rest were 0.12 to 2.3 eV. So a high barrier or a small cross-section here doesn't show that the real capture is slow."}, "known_error": "A random sample, of 69 levels of 25 defects, was repeated in HSE06 in a cell about twice as large, at one k-point. In gaps over 2 eV the levels moved by 0.3% of the gap on average, the relaxation energies by 1.5% of their mean and the barriers by 5% of theirs. In narrower gaps those were 1.3%, 7% and 27%, the last mostly in a few cases. Cross-sections typically moved under twofold, but at worst by over 10⁵ (in Ge). By the later, fuller set of those repeats, about one in nine distances between the minima, and one in seven Huang–Rhys factors, moved by 10% or more. Searching 26 crossings in all coordinates changed their barriers by about 20% of their mean, and lowered 5 by over 0.1 eV. In a small cell, VASP's HSE06 repeated 172 sums of the two relaxation energies to 0.3% of their mean in the wider gaps, and to 0.5% in the narrower. In one more it ended in another electronic state, and was 55% higher. A barrier that rests on an extended curve is rough. Searching 61 defects again, with three times the random moves, found a lower state at 7 of their 183 stable charges (4%).", "definitions": "Q is the mass-weighted distance along the straight line from the higher charge's minimum (x = 0) to the lower's (x = 1). A charge's relaxation energy is its energy at the other's structure above its own minimum. Its phonon energy is from the cell's curvature along Q about that minimum, and its Huang–Rhys factor counts the phonons in its relaxation. A barrier on the curves is the least classical energy at which the two states meet, with the carrier at its band's edge. Tunnelling or a crossing off the line can make a real activation energy far lower, and a repulsive centre's field adds to it. Marcus's is (released − λ)²/4λ, for the mean relaxation energy λ, where the two are within twofold. A capture is inverted if it releases more than the final charge's relaxation energy. Light's energies are vertical ones, between the level and that band's edge. They're given where they lie in the gap and both charges keep the carrier on the defect, and don't show that it glows. A width is at half height, for a Gaussian. It takes one vibration along the line for all those in the cell, and so is narrower than they would give wherever soft and stiff ones both take part. A cross-section is for direct capture by many phonons alone, into one final structure, and is the coefficient over √(3kT/m), with the density-of-states mass. It leaves out capture through excited or hydrogen-like states, other vibrations, Auger capture and light, so a real one can be far larger. The carrier is taken to be in its band, though many oxides trap holes by themselves. A host's atom between the sites, with an empty site beside it, has sometimes just swung aside by about 1 Å, with its bonds whole. A small v is a vacancy.", "notes_with_values_in_HSE06_unless_they_name_another_method": ["In this host HSE06 traps a hole with no defect, about 0.11 eV from its band's edge. So a defect binds one only by as much as its level is deeper than that.", "Some of these results are doubtful; see the notes after them."], "band_gap_eV": {"HSE06": 5.72, "DD-r²SCAN": 6.58, "HISS": 6.58, "r²SCAN": 4.59}, "level_above_valence_band_eV": {"HSE06": 0.16, "DD-r²SCAN": 0.64, "HISS": 0.65}, "distance_between_the_minima_u½Å": {"HSE06": 3.03, "DD-r²SCAN": 3.29, "HISS": 3.45}, "longest_move_of_an_atom_Å": {"HSE06": 0.14, "DD-r²SCAN": 0.16, "HISS": 0.16}, "part_of_each_relaxation_energy_from_ions_beyond_the_cell_eV": 0.28, "states": [{"charge": 1, "net_spin_μB": 2, "structure_in_HSE06": "One Y lies on a 7-fold site of Hf, with 7 O at 2.16 to 2.36 Å. One Zr lies on a 7-fold site of Hf, with 7 O at 1.98 to 2.29 Å. Those two atoms are 3.94 Å apart.", "relaxation_is_a_rough_one_from_an_extended_curve_in": "HSE06, DD-r²SCAN and HISS", "relaxation_energy_eV": {"HSE06": 0.82, "DD-r²SCAN": 1.1, "HISS": 1.22}, "phonon_energy_meV": {"HSE06": 24, "DD-r²SCAN": 26, "HISS": 27}, "Huang_Rhys_factor": {"HSE06": 26.0, "DD-r²SCAN": 35.0, "HISS": 38.0}}, {"charge": 0, "net_spin_μB": 1, "structure_in_HSE06": "One Y lies on a 7-fold site of Hf, with 7 O at 2.16 to 2.37 Å. One Zr lies on a 7-fold site of Hf, with 7 O at 1.99 to 2.26 Å. Those two atoms are 3.95 Å apart.", "relaxation_energy_eV": {"HSE06": 1.17, "DD-r²SCAN": 1.31, "HISS": 1.43}, "phonon_energy_meV": {"HSE06": 29, "DD-r²SCAN": 29, "HISS": 29}, "Huang_Rhys_factor": {"HSE06": 34.0, "DD-r²SCAN": 39.0, "HISS": 43.0}}], "electron_capture": {"reaction": "Y_Hf–Zr_Hf(+1) + e⁻ → Y_Hf–Zr_Hf(0)", "centre": "attractive", "energy_released_eV": {"HSE06": 5.56, "DD-r²SCAN": 5.94, "HISS": 5.93}, "barrier_rests_on_an_extended_curve_in": "HSE06, DD-r²SCAN and HISS", "barrier_on_the_curves_eV": {"HSE06": "over 2.5", "DD-r²SCAN": "over 2.5", "HISS": "over 2.5"}, "Marcus's_barrier_eV": {"HSE06": "over 2.5", "DD-r²SCAN": "over 2.5", "HISS": "over 2.5"}, "emitted_light_eV": {"HSE06": 4.39, "DD-r²SCAN": 4.62, "HISS": 4.5}, "its_width_at_0_K_eV": {"HSE06": 0.53, "DD-r²SCAN": 0.54, "HISS": 0.56}, "doubts_on_the_cross_section": "In HSE06 the capture releases over three times its relaxation energy, where one vibration gives far too little, and other routes usually take over. An attractive centre often captures much faster through its hydrogen-like states.", "direct_multiphonon_cross_section_at_300_K_cm²": {"HSE06": "under 1e-24", "DD-r²SCAN": "under 1e-24", "HISS": "under 1e-24"}, "in_HSE06": {"coupling_eV_per_u½Å": 0.01, "coupling_taken_at": "Y_Hf–Zr_Hf(+1)", "Sommerfeld_factor_at_300_K": 10.0}}, "hole_capture": {"reaction": "Y_Hf–Zr_Hf(0) + h⁺ → Y_Hf–Zr_Hf(+1)", "centre": "neutral", "energy_released_eV": {"HSE06": 0.16, "DD-r²SCAN": 0.64, "HISS": 0.65}, "barrier_rests_on_an_extended_curve_in": "HSE06, DD-r²SCAN and HISS", "barrier_on_the_curves_eV": {"DD-r²SCAN": 0.05, "HISS": 0.08}, "Marcus's_barrier_eV": {"HSE06": 0.17, "DD-r²SCAN": 0.07, "HISS": 0.09}, "absorbed_light_that_frees_the_carrier_eV": {"HSE06": 1.33, "DD-r²SCAN": 1.96, "HISS": 2.08}, "doubts_on_the_cross_section": "A value over 1.4e-14 cm² passes what s-wave scattering allows at 300 K, so it only shows that the capture is very fast.", "direct_multiphonon_cross_section_at_300_K_cm²": {"HSE06": 9.7e-16, "DD-r²SCAN": 3.9e-14, "HISS": 1.5e-14}, "its_range_among_the_hybrids_in_decades": 1.6, "in_HSE06": {"coupling_eV_per_u½Å": 0.084, "coupling_taken_at": "Y_Hf–Zr_Hf(+1)", "Sommerfeld_factor_at_300_K": 1.0, "coefficient_at_300_K_cm³_per_s": 6.4e-09, "cross_section_cm²": {"150 K": 9.2e-17, "450 K": 2.9e-15}, "its_activation_energy_near_300_K_eV": 0.08}}, "agreement_between_methods": {"the_level_lies": {"in the gap's lower half": "HSE06, DD-r²SCAN and HISS"}, "the_lower_barrier_on_the_curves_is": {"the hole's": "HSE06, DD-r²SCAN and HISS"}, "the_electron's_capture_is": {"inverted": "HSE06, DD-r²SCAN and HISS"}, "the_hole's_capture_is": {"not inverted": "HSE06, DD-r²SCAN and HISS"}, "range_of_λ_among_the_hybrids_as_percent_of_its_mean": 28}, "atoms_in_HSE06": {"orbital_that_takes_the_carrier": "By Löwdin's projections at x = 0.5 and one k-point, which can make like atoms differ, it has 44% on O16 (mostly p), 8% on O17 (mostly p), 8% on O15 (mostly p), 7% on O13 (mostly p) and 6% on O14 (mostly p), and 64% on the half of the atoms that is furthest from the defect.", "bonds_and_near_distances_that_change_most_Å_from_+1_to_0": ["Hf2–O16 2.181 → 2.051", "O16–Hf1 2.235 → 2.124", "O16–Hf3 2.141 → 2.047", "Hf2–O7 2.077 → 2.171", "Hf3–O19 2.174 → 2.255", "Hf3–O18 2.079 → 2.155"], "columns": "atom | place at x = 0, in Å from the defect's middle | move to x = 1, in Å | moments at x = 0 and 1, in μB | Bader charges likewise", "about_those_places": "The cell is periodic, and some of these atoms lie nearer to each other, or to the defect's middle, by their images in the next cell than by these places."}, "curves_in_HSE06": {"columns": "x | Q in u½Å | the cell's energy in eV above its own minimum, of Y_Hf–Zr_Hf(+1) | of Y_Hf–Zr_Hf(0). Brackets mark a point that the curve leaves out, as one charge's electrons are changing their state there or before it, and a dash one that wasn't obtained.", "points": ["-1.85 | -5.60 | 2.602 | –", "-1.37 | -4.15 | 1.404 | –", "-0.91 | -2.77 | 0.610 | –", "-0.50 | -1.52 | 0.177 | (1.284)", "0.00 | 0.00 | 0.000 | 0.885", "0.25 | 0.76 | 0.037 | 0.504", "0.50 | 1.52 | 0.124 | 0.227", "0.75 | 2.27 | (0.196) | 0.057", "1.00 | 3.03 | (0.216) | 0.000", "1.39 | 4.22 | (0.364) | 0.146", "1.79 | 5.43 | (0.801) | 0.609", "2.19 | 6.64 | (1.570) | 1.410", "2.60 | 7.88 | – | 2.612"]}, "host_crystal": {"primitive_cell_Å": ["5.1136 0.0000 -0.0068", "0.0000 5.1816 0.0000", "-0.8647 0.0000 5.2237"], "supercell_matrix": [[-1, 2, -1], [1, 2, 1], [2, -1, -1]], "nearest_image_Å": 12.4, "means_over_directions_in_r²SCAN": {"optical_permittivity": 4.55, "static_permittivity": 17.6, "mean_longitudinal_optical_phonon_meV": 83}, "masses_of_one_band_and_valley_in_HSE06": {"electron": {"density_of_states": 1.6, "harmonic_mean": 1.3}, "hole": {"density_of_states": 3.1, "harmonic_mean": 2.7}}}, "notes_on_the_results": {"notes_with_values_in_HSE06_unless_they_name_another_method": ["This Y_Hf–Zr_Hf(+1) lies 0.08 eV above the lowest that was found at that charge, and so is metastable. The level between the two charges' lowest states is at 0.24 eV from the valence band's edge.", "In r²SCAN a carrier spread over the cell on relaxing, so there are no values.", "With no defect, this host traps two holes in HSE06 as an O–O bond, and this level is little deeper than that, if at all. "]}, "run_times": ["HSE06 relaxation and search for lower electronic states in our DFT code, 4 runs (144 atoms): 47 to 69 s each on one H100.", "HSE06 in our DFT code: both charges' relaxations, the points of both curves, and the searches for lower electronic states (144 atoms): 355 s on one H100.", "HSE06 relaxation of the perfect supercell, and band edges in the primitive cell, in our DFT code (144 atoms): 19 s on one H200.", "HSE06 electron–phonon couplings with the band edges in our DFT code (144 atoms): 138 s on one H100.", "DD-r²SCAN in our DFT code: both charges' relaxations, the points of both curves, and the searches for lower electronic states (144 atoms): 466 s on one H100.", "DD-r²SCAN relaxation of the perfect supercell, and band edges in the primitive cell, in our DFT code (144 atoms): 17 s on one H200.", "HISS in our DFT code: both charges' relaxations, the points of both curves, and the searches for lower electronic states (144 atoms): 413 s on one H100.", "HISS relaxation of the perfect supercell, and band edges in the primitive cell, in our DFT code (144 atoms): 49 s on one H200.", "r²SCAN in our DFT code: both charges' relaxations, the points of both curves, and the searches for lower electronic states (144 atoms): 2,272 s on 32 vCPUs (Intel Xeon 6975P-C).", "r²SCAN relaxation of the perfect supercell, and band edges in the primitive cell, in our DFT code (144 atoms): 20 s on 32 vCPUs (AMD EPYC)."]}